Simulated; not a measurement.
{"formula": "Sc4Co3Pt", "space_group": "R-3m", "property": "relaxed structure and formation energy", "method": {"name": "r²SCAN", "program": "dft", "known_error": "On magnetic metals in our tests, it missed measured formation enthalpies by 0.08 eV per atom and volumes by 2% on average. Its competing phases and elements may have used any of our builds. Put on one zero, their energies agreed within 0.13 meV per atom in nine of ten, but about one magnetic run in fifty ended in another state."}, "notes": ["A learned potential took the relaxation's first steps, and DFT finished it. No distortion of lower symmetry was looked for, except any that an order of spins or orbitals brings, so the crystal may be unstable against one.", "The values with spin–orbit coupling rest on a further run, with no atom moved and the spins started along c. All the others leave it out.", "The hull is built from a list of measured and predicted phases of these elements, in the same method. Most of those were relaxed by a learned potential and then loosely by DFT, which in a few left the potential's cell as it was.", "In our tests the cohesive energies of 22 transition metals missed by 0.4 eV per atom on average, and a compound carries its elements' errors in proportion.", "The states at the Fermi level are averaged over about 0.1 eV.", "A label such as Sc1 counts that element's sites, in the structure's order.", "The formation energy is relative to hcp Sc (ferromagnetic in r²SCAN, unlike the real metal; the moments lower that metal by about 40 meV per Sc atom), ferromagnetic fcc Co (lower in r²SCAN than its usual form) and fcc Pt.", "r²SCAN puts the magnetic metals Cr, Fe and Co too low in energy beside many of their compounds, so one that has been made can seem unstable, most of all where that element is among its competing phases. In our tests, the formation energies of CoSb, Co₂P, Zr₂Co, HfCo₂, FeGe, FeSi and Cr₃Si lay about 0.1 to 0.2 eV per atom above measured ones, but those of Pt's alloys with Cr or Fe (CrPt₃, FePt, FePt₃ and Fe₃Pt) lay about as far below.", "r²SCAN can give a metal moments that are too large, or that the real one lacks, and can choose the wrong order."], "caution": "Some of these results are doubtful; see the notes after them.", "structure": {"cell": {"a": 4.505, "c": 22.057}, "sites": [["Sc", "6c", 0, 0, 0.122], ["Sc", "6c", 0, 0, 0.3721], ["Co", "3a", 0, 0, 0], ["Co", "6c", 0, 0, 0.2497], ["Pt", "3b", 0, 0, 0.5]], "relaxed_in": "r²SCAN", "before_relaxation": {"source": "a guess, made by putting other elements into another crystal's structure, and relaxing or resizing it with learned potentials", "space_group": "R-3m", "cell": {"a": 4.511, "c": 22.083}, "sites": [["Sc", "6c", 0, 0, 0.1222], ["Sc", "6c", 0, 0, 0.3725], ["Co", "3a", 0, 0, 0], ["Co", "6c", 0, 0, 0.2503], ["Pt", "3b", 0, 0, 0.5]]}}, "values": {"formation_energy_eV_per_atom": -0.591, "energy_above_hull_meV_per_atom": 0, "cohesive_energy_eV_per_atom": 5.09, "band_gap_eV": 0.0, "states_at_fermi_level_per_eV_per_atom": 0.35, "unenhanced_sommerfeld_coefficient_mJ_per_K2_per_mol_of_atoms": 0.82, "density_g_per_cm3": 7.09, "volume_Å3_per_atom": 16.15, "magnetic_order": "ferromagnetic", "kind_of_order_is_decided_in_this_method": true, "net_moment_μB_per_formula_unit": 1.38, "formation_energy_with_spin_orbit_eV_per_atom": -0.588, "band_gap_with_spin_orbit_eV": 0.0, "states_at_fermi_level_with_spin_orbit_per_eV_per_atom": 0.34, "dimensions_of_bonding": 3, "is_polar": false, "nearest_neighbours_Å": {"Sc–Co": 2.69, "Sc–Pt": 2.78}, "neighbours": {"Sc1": "5 Co (1 at 2.69, 3 at 2.74 and 1 at 2.82 Å), 3 Pt at 2.78 Å and 6 Sc (3 at 3.18 and 3 at 3.26 Å)", "Sc2": "7 Co (1 at 2.70, 3 at 2.74 and 3 at 2.78 Å), 1 Pt at 2.82 Å and 6 Sc (3 at 3.11 and 3 at 3.18 Å)", "Co1": "8 Sc (2 at 2.69 and 6 at 2.74 Å) and 6 Co at 3.19 Å", "Co2": "8 Sc at 2.70 to 2.82 Å, 3 Pt at 3.18 Å and 3 Co at 3.19 Å", "Pt": "8 Sc (6 at 2.78 and 2 at 2.82 Å) and 6 Co at 3.18 Å"}, "lowest_mixture_of_other_formulas": [{"formula": "Sc6Co5Pt", "space_group": "Cmmm", "share_of_atoms": 0.75, "formation_energy_eV_per_atom": -0.493, "structure_is_from": "Alexandria"}, {"formula": "Sc2CoPt", "space_group": "Fm-3m", "share_of_atoms": 0.25, "formation_energy_eV_per_atom": -0.857, "structure_is_from": "the Materials Project"}], "energy_above_that_mixture_meV_per_atom": -7}, "notes_on_the_results": {"notes": ["Learned potentials relaxed some other structures of this formula and put them higher, and DFT didn't calculate them, so one may still be lower. The nearest is in space group Pmmm, and is estimated to lie about 15 meV per atom higher.", "The relaxed crystal is itself among the listed phases, one built by analogy with a form of Sc₄Ni₃Pt."]}, "run_times": {"relaxation_and_ground_state": ["The learned potential PET-OMat, first guess at the structure, which DFT may not use (8 atoms): 8 s on 4 vCPUs (AMD EPYC).", "r²SCAN single point, 2 runs (8 atoms, spin-polarised): 18 s (108 k-points) and 60 s (392 k-points, light settings) on 4 vCPUs (Intel Xeon).", "r²SCAN relaxation, 4 runs (spin-polarised): from 11 s (8 atoms, 338 k-points, 5 steps) to 37 s (16 atoms, 336 k-points, 4 steps) on 16 vCPUs (AMD EPYC), summing to 1.7 min.", "r²SCAN single point, 5 runs (8 atoms, light settings): from 12 s (432 k-points, spin-polarised) to 42 s (392 k-points, spin-polarised) on 4 vCPUs, summing to 1.9 min.", "r²SCAN single point, 10 runs (spin-polarised): from 9 s (16 atoms, 196 k-points, light settings) to 32 s (32 atoms, 108 k-points, light settings) on 16 vCPUs (AMD EPYC), summing to 2.9 min.", "r²SCAN single point with band energies (8 atoms, 864 k-points, bands at 180 k-points, spin-polarised): 16 s on 16 vCPUs (AMD EPYC).", "r²SCAN single point with density of states (8 atoms, 196 k-points, 1,568-point k-mesh for the density of states, spin-polarised): 11 s on 16 vCPUs (AMD EPYC).", "r²SCAN+SOC single point with density of states (8 atoms, 196 k-points, 1,568-point k-mesh for the density of states): 25 s on 16 vCPUs (AMD EPYC).", "Together these used 1.7 vCPU-hours."]}}